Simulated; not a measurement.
{"formula": "Hf3Cu4Si4", "space_group": "Immm", "property": "Bader charges", "method": {"name": "r²SCAN, with Bader's analysis of the density", "program": "our DFT code", "known_error": "In our tests on over 100 crystals, our DFT code's and VASP's mean charges of an element differed by 0.01 e in the median, and by about 0.3 e at most, in perchlorates, where our DFT code's match a calculation with all the electrons."}, "notes": ["Sites are numbered by element in the order of the structure's list, and are given only where an element's atoms differ by 0.05 e or more.", "A Bader charge is not an oxidation state: in a salt it's usually smaller, and in an alloy it also counts how the atoms share the space.", "Our own script averages the atoms' charges, and gives any maximum of the density on a bond between two like atoms of a non-metal or metalloid to those atoms.", "Electrons between the atoms, as in an electride, count as an atom's unless the density has a maximum there.", "The values leave out spin–orbit coupling."], "structure": {"cell": {"a": 3.896, "b": 6.33, "c": 12.944}, "sites": [["Hf", "2a", 0, 0, 0], ["Hf", "4j", 0.5, 0, 0.3758], ["Cu", "8l", 0, 0.3069, 0.3297], ["Si", "4h", 0, 0.1919, 0.5], ["Si", "4i", 0, 0, 0.2155]], "relaxed_in": "r²SCAN", "starting_structure": "a calculated one from the Materials Project"}, "values": {"mean_charges_e": {"Hf": 1.58, "Cu": -0.42, "Si": -0.76}, "charges_of_unlike_sites_e": {"Hf1": 1.54, "Hf2": 1.59, "Si1": -1.04, "Si2": -0.48}, "mean_basin_volumes_Å3": {"Hf": 13.8, "Cu": 12.9, "Si": 16.7}}, "ground_state": {"method": "r²SCAN", "program": "our DFT code", "energy_above_hull_meV_per_atom": 2, "magnetic_order": "none"}, "run_times": {"this_property": ["Our DFT code, r²SCAN single point with Bader charges (11 atoms, 648 k-points): 13 s on 16 vCPUs (AMD EPYC)."]}}